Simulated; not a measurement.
{"formula": "MgZn3S4", "space_group": "I-42m", "property": "point defect", "of": {"defect": "Li on Mg's site"}, "method": {"name": "r²SCAN supercell at one k-point, searched from several starting structures in PBEsol, corrected for its size, and set against HSE06's band edges", "program": "VASP 6.6.1, with our DFT code for the band edges and the permittivity, and pydefect 0.10.1 for the correction", "known_error": "Twenty-four acceptors' levels were 0.26 eV from measured ones on average, and mostly too deep, and localised holes were up to 0.8 eV too deep; formation energies were 0.5 eV off for Schottky and Frenkel pairs, nearly all in halides, and a like calculation of neutral oxygen vacancies was 0.8 eV off."}, "notes": ["Charges from +1 to −1 were calculated, in a supercell of 48 atoms whose images lie 10.2 Å apart. There, at one mean-value k-point, away from Γ, VASP relaxed ten defect structures with PBEsol, and then, with r²SCAN, the best at each charge that the defect held. A relaxation stops, often at its first step in the second functional, once it is predicted to gain under 4 meV more in the first or 8 meV in the second, and that gain is counted. One that runs out of steps may have up to 50 meV left. The size correction (after Kumagai and Oba) uses a static permittivity of 7.9 to 8.0 by axis.", "The remaining notes are on the crystal's structure and ground state.", "The gap in r²SCAN is typically 20 to 30% too narrow, by our tests."], "caution": "Some of these results are doubtful; see the notes after them.", "values": {"host_band_gap_eV": 3.62, "stable_charges": [1, 0, -1], "transition_levels": [{"charges": "+1/0", "above_valence_band_eV": null, "below_conduction_band_eV": null}, {"charges": "0/-1", "above_valence_band_eV": 0.62, "below_conduction_band_eV": 3.0}], "formation_energy_with_fermi_level_at_valence_band_top_eV": {"+1": 0.84, "0": 1.06, "-1": 1.69}, "formation_energy_with_fermi_level_in_mid_gap_eV": -0.12, "growth_for_these_energies": {"favours_the_defect": "most", "chemical_potentials_from_elements_at_0_K_eV": {"Li": -2.27, "Mg": -3.35}, "in_equilibrium_with": ["the phases into which the crystal would decompose, in its place", "elemental S", "solid MgS from the Materials Project", "solid Li₂S from the Materials Project"]}, "unpaired_electrons": {"+1": 0, "0": 1, "-1": 0}}, "structure": {"cell": {"a": 5.459, "c": 10.907}, "sites": [["Mg", "2a", 0, 0, 0], ["Zn", "2b", 0, 0, 0.5], ["Zn", "4d", 0, 0.5, 0.25], ["S", "8i", 0.2423, 0.2423, 0.3718]], "relaxed_in": "r²SCAN", "starting_structure": "a calculated one from the Alexandria database"}, "ground_state": {"method": "r²SCAN", "program": "our DFT code", "energy_above_hull_meV_per_atom": 17, "magnetic_order": "none"}, "notes_on_the_results": {"notes": ["Aligned by the mean electrostatic potential, HSE06's valence-band top lies 0.46 eV below r²SCAN's, and its conduction-band bottom 0.16 eV above r²SCAN's, whose gap is 3.00 eV with the supercell's settings. Unless it is said below, a deep level stays put while those edges move, so its depth changes by that edge's shift.", "The level (+1/0) isn't settled, since if the localised hole comes out too deep, it comes out too near the valence band. The crossing (+1/−1) doesn't depend on that, and lies 0.42 eV above the valence-band top. At the level (0/−1) the hole is localised on a single S (one with 1 Li and 3 Zn neighbours), though it is at the point of spreading. Its energy is taken from the orbital that it empties, in the distorted cell with that orbital filled, since r²SCAN would spread it out, and moves with the valence-band top from r²SCAN to HSE06. In our tests holes that spread this far over their neighbours came out 0.2 to 0.3 eV too deep in a cell of the usual size.", "At a charge of −1, it has 4 S at 2.38 Å, where Mg had 4 S at 2.43 Å. At a charge of +1, it has 4 S at 2.26 to 2.37 Å, where Mg had 4 S at 2.43 Å, and lies 0.4 Å off the site, and 2 S atoms have moved 1.0 Å off their sites, and two S have formed a bond of 2.12 Å. At a charge of 0 the defect has the localised hole. 48% of its orbital is on one S, with 9% on another S nearby. The first S's 3 bonds to Zn, of 2.31 Å, lengthen by 0.06 Å, and its bond to Li, of 2.38 Å, lengthens by 0.49 Å. The S moves 0.29 Å relative to those neighbours.", "These energies put the crystal 17 meV per atom above its competing phases of other formulas, which is within the functional's error, so it is taken as level with them, which narrows the chemical potentials' range or fixes them.", "The following capture's numbers are only for information, and aren't settled, since the carrier is loosely trapped, and in GaN such a one's emission came out 0.8 eV too low. At a charge of 0 the defect can capture an electron from the conduction-band bottom, which frees 3.00 eV. The atoms then move, by 2.6 amu^½ Å in mass-weighted distance, and give 0.57 eV to phonons, so the emission peaks at 2.43 eV. Of that relaxation, 0.16 eV is the correction for the cell's size, mostly for the ions' polarisation beyond it. The motion and its forces are only those within the cell. By the forces that set off that motion, the phonons' mean energy is 29 meV, and so the Huang–Rhys factor is 20. That makes the band 0.30 eV wide at half its height in the cold, and 0.42 eV at 300 K. The two states' parabolas cross 2.6 eV up, which is the classical barrier to capture without light. Any error in HSE06's gap passes into these energies.", "These numbers aren't settled, and are only for information. Counted from the valence-band top, the runs put the level (+1/0) at 0.22 eV.", "With the Fermi level less than 1.93 eV below the conduction-band bottom its energy is below zero, so it would form until it had pushed the Fermi level back.", "The charge 0 is stable by only 0.20 eV, which is within this method's error, so it may not be stable at all. This Li has no valence electron left to give once the defect's charge is −1, so at +1 the further holes are on the host's atoms. Only the nearest neighbours are listed, so longer bonds may be left out. HSE06 often makes so wide a gap too narrow, by a few tenths of an eV or, in the widest, by over 2 eV, so levels may lie further from one edge or both than is given, and one just inside the true gap may be missed. The edges' error also passes into the formation energies of charged states, and of those with a shallow or localised carrier."]}, "run_times": {"this_property": ["Our DFT code, r²SCAN single point (8 atoms, 75 k-points): 7 s on 4 vCPUs (AMD EPYC).", "Our DFT code, HSE06 single point (8 atoms, 75 k-points): 20 s on 16 vCPUs (AMD EPYC).", "Our DFT code, r²SCAN single point with band energies (8 atoms, 147 k-points, bands at 4 k-points): 10 s on 4 vCPUs (AMD EPYC).", "Our DFT code, r²SCAN DFPT Γ-point phonons, permittivity and Born charges with their ground state (8 atoms, 5×5×5 k-mesh, further k-points of its own for the field's response): 21 s on 16 vCPUs (AMD EPYC).", "pydefect, finite-size charge corrections, 13 runs: 2 to 3 s each on 4 vCPUs, summing to 29 s.", "Its runs, timed or not, include those on the perfect crystal, and any on an element, but not those behind its hull of competing phases."]}}